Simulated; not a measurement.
{"reaction": "[ZnH(NEt2)]2 → 2 ZnH(NEt2)", "what": "Splitting the dimer of (diethylamido)hydridozinc, in the gas", "ligands": {"NEt2": "diethylamido"}, "about": "Each species is calculated as one uncharged molecule in vacuum, in its lowest form found, whatever its form in a real solid, liquid or vapour. Molecules are chosen to fill series, and some have never been made.", "series": ["Splitting the dimer of Zn(NEt2)Z, in the gas", "Splitting the dimer of ZnHZ, in the gas"], "method": {"program": "The DFT code, in Gaussian basis sets, with all electrons and scalar relativity (X2C).", "structures": "Shapes, conformers and spins were searched with the learned potential OrbMol-v2. The lowest few of each spin were then relaxed in PBE0-D3(BJ), which also gave the harmonic vibrations. That used x2c-TZVPPall on C and H, and the energies' basis on other atoms.", "energies": "Single points on those structures, each with a search for lower electronic states, in x2c-TZVPPall (quadruple zeta from K on) with added diffuse functions, and with no counterpoise correction. Open shells are unrestricted, and so is a singlet where that lowers it. Each species has the spin that is lowest in ωB97M-V, which is the main method. ωB97M(2) is a double hybrid.", "CCSD(T)": "On restricted Hartree–Fock orbitals, in x2c-TZVPPall, plus MP2's change on going to x2c-QZVPPall with added diffuse functions. Hf to Hg instead have cc-pwCVTZ-PP and cc-pwCVQZ-PP, with core potentials. The valence is correlated, with any shells just under it, and the rest is frozen. It isn't extrapolated to a complete basis.", "thermal_terms": "An ideal gas at 1 bar, of rigid rotors with PBE0-D3(BJ)'s unscaled harmonic vibrations. The entropy of modes under about 100 cm⁻¹ is damped by Grimme's formula. Only one conformer counts, so entropies and free energies of floppy molecules are rough. All the methods share these terms, and the spin–orbit shift.", "charges_and_bond_orders": "Intrinsic charges and spin populations come from the DFT code's own form of intrinsic atomic orbitals, and bond orders are Wiberg–Mayer indices in similar orbitals.", "spin_orbit_coupling": "Only degenerate radicals' first-order lowering is counted, from their PBE0 orbitals, or for a free atom from the DFT code's built-in PBE atom."}, "check_against_measurements": "This reaction counts as unchecked, as the check had too few cases like it. On 20 measured enthalpies of splitting dimers (halides of Li, Na, K, Al, Ga, In, Sn and Fe, and Al2Me6), ωB97M-V is off by a mean of 5 kJ/mol (3.1%), and passes the marks that were set beforehand.", "check_of_the_search": "Of 139 random reactions that were searched again, with 2.5 times the effort and other random starts, 0 of 263 species and 2 of 32 saddles came out over 4 kJ/mol lower. The largest fall in a barrier was 41 kJ/mol (13%). The reaction enthalpies moved by a mean of 0.1 kJ/mol (0.04%). That leaves out 1 whose repeat hadn't ended.", "doubts": ["Some of these results are doubtful; see the notes after them."], "products_less_reactants": {"enthalpy_at_298_K_kJ_per_mol": {"ωB97M-V": 127.3, "PBE0-D3(BJ)": 124.0, "r²SCAN-D4": 121.7, "ωB97M(2)": 132.4, "CCSD(T)": 153.5}, "agreement": "The 5 values agree on its sign. They span 32 kJ/mol, or 25% of ωB97M-V's.", "its_parts_kJ_per_mol": {"ωB97M-V electronic energy": 132.8, "spin–orbit shift": 0.0, "PBE0-D3(BJ) zero-point energy": -5.3, "heating to 298 K": -0.2}, "PBE0-D3(BJ)_entropy_at_298_K_J_per_mol_K": 184, "ωB97M-V_Gibbs_energy_at_1_bar_kJ_per_mol": {"298 K": 72, "500 K": 34, "700 K": -3}, "D3(BJ)_dispersion's_part_of_PBE0's_value_kJ_per_mol": 34.6}, "ceilings_on_the_rate": {"method": "A rough ceiling, as no path was searched: the equilibrium constant, times the rate at which the two products would rejoin if every collision of hard spheres 5 Å across did so, and at most kT/h. A barrier to rejoining, a change of spin or the need to line up makes the real rate lower, perhaps by powers of ten. It's the forward rate alone, in the high-pressure limit, so a small molecule at a reactor's pressure can be far slower, and a surface far faster. The rates aren't checked against measurements, and an error of 10 kJ/mol changes one 8-fold at 300 °C. The methods share their entropies, whose error can be tenfold too, and isn't in the spread.", "200 °C": {"log10_of_the_rate_per_s": {"ωB97M-V": 5.0, "PBE0-D3(BJ)": 5.4, "r²SCAN-D4": 5.6, "ωB97M(2)": 4.5, "CCSD(T)": 2.1}, "spread_across_methods_in_powers_of_ten": 3.5, "in_ωB97M-V": {"set_by": "the products' parting", "ΔH_kJ_per_mol": 124, "log10_of_the_prefactor_of_exp(−ΔH/RT)_per_s": 18.8}}, "300 °C": {"log10_of_the_rate_per_s": {"ωB97M-V": 7.5, "PBE0-D3(BJ)": 7.7, "r²SCAN-D4": 8.0, "ωB97M(2)": 7.0, "CCSD(T)": 5.1}, "spread_across_methods_in_powers_of_ten": 2.9, "in_ωB97M-V": {"set_by": "the products' parting", "ΔH_kJ_per_mol": 123, "log10_of_the_prefactor_of_exp(−ΔH/RT)_per_s": 18.6}}, "400 °C": {"log10_of_the_rate_per_s": {"ωB97M-V": 9.1, "PBE0-D3(BJ)": 9.4, "r²SCAN-D4": 9.6, "ωB97M(2)": 8.7, "CCSD(T)": 7.1}, "spread_across_methods_in_powers_of_ten": 2.5, "in_ωB97M-V": {"set_by": "the products' parting", "ΔH_kJ_per_mol": 121, "log10_of_the_prefactor_of_exp(−ΔH/RT)_per_s": 18.5}}}, "species": [{"species": "[ZnH(NEt2)]2", "name": "(diethylamido)hydridozinc dimer", "formula": "C8H22N2Zn2", "spin": "singlet", "starts_relaxed": {"by the learned potential": 88, "by DFT, until clearly higher": 2}, "in_PBE0-D3(BJ)": {"bonds_to_the_centre": [{"ligand": "H", "count": 2, "distances_Å": {"Zn–H": 1.541}, "bond_order": 0.59, "relaxed_force_constant_N_per_m": 204, "ligand's_intrinsic_charge_e": -0.52}, {"ligand": "NEt2", "count": 2, "binds": "bridging", "distances_Å": {"Zn–N": [2.034, 2.038]}, "sum_of_those_bonds'_orders": 0.48, "ligand's_intrinsic_charge_e": -0.69}], "angles_degrees": {"H–Zn–N": [133, 136], "N–Zn–N": [91]}, "distance_between_the_centres_Å": 2.839, "bond_order_between_the_centres": 0.0, "centre's_charge_e": {"intrinsic": 1.2, "Bader": 0.92}, "dipole_moment_D": 0.43, "highest_filled_level_eV": -6.26, "orbital_gap_eV": 5.74, "zero_point_energy_kJ_per_mol": 763.7, "entropy_at_298_K_J_per_mol_K": 570, "strongest_harmonic_infrared_bands_[cm⁻¹,km/mol]": [[450, 259], [1869, 414], [2974, 204], [2991, 120], [3127, 121]], "atoms_Å": "Zn 0.000 0.000 0.000; H -0.209 -0.403 -1.472; C 0.363 -2.645 1.893; C -0.949 -1.914 2.066; N -0.838 -0.486 1.788; C -2.118 0.174 2.057; C -3.210 -0.099 1.034; H 1.132 -2.250 2.563; H 0.246 -3.705 2.119; H 0.731 -2.570 0.866; H -1.696 -2.381 1.411; H -1.309 -2.058 3.095; H -1.959 1.255 2.105; H -2.474 -0.121 3.055; H -3.462 -1.159 0.976; H -4.121 0.442 1.297; H -2.902 0.223 0.036; Zn 0.680 0.515 2.708; H 1.122 0.672 4.175; C -0.303 3.093 0.972; C 1.114 2.653 0.685; N 1.342 1.233 0.921; C 2.742 0.945 0.627; C 3.107 -0.508 0.831; H -1.030 2.547 0.362; H -0.428 4.154 0.750; H -0.563 2.951 2.025; H 1.804 3.247 1.304; H 1.361 2.897 -0.359; H 2.967 1.230 -0.412; H 3.389 1.571 1.259; H 2.946 -0.821 1.867; H 4.161 -0.674 0.604; H 2.526 -1.163 0.178"}}, {"species": "ZnH(NEt2)", "name": "(diethylamido)hydridozinc", "formula": "C4H11NZn", "spin": "singlet", "starts_relaxed": {"by the learned potential": 32, "by DFT, until clearly higher": 1}, "in_PBE0-D3(BJ)": {"bonds_to_the_centre": [{"ligand": "H", "count": 1, "distances_Å": {"Zn–H": 1.505}, "bond_order": 0.63, "relaxed_force_constant_N_per_m": 236, "ligand's_intrinsic_charge_e": -0.47}, {"ligand": "NEt2", "count": 1, "distances_Å": {"Zn–N": 1.813}, "bond_order": 0.45, "relaxed_force_constant_N_per_m": 335, "ligand's_intrinsic_charge_e": -0.7}], "angles_degrees": {"H–Zn–N": [180]}, "centre's_charge_e": {"intrinsic": 1.17, "Bader": 0.87}, "dipole_moment_D": 0.7, "highest_filled_level_eV": -5.7, "orbital_gap_eV": 5.45, "zero_point_energy_kJ_per_mol": 379.2, "entropy_at_298_K_J_per_mol_K": 377, "strongest_harmonic_infrared_bands_[cm⁻¹,km/mol]": [[1227, 90], [1246, 67], [2011, 125], [2947, 323], [3125, 62]], "atoms_Å": "Zn 0.000 0.000 0.000; H -0.130 -0.772 1.285; C 0.984 2.828 -0.243; C 0.633 2.283 -1.611; N 0.157 0.929 -1.549; C -0.188 0.382 -2.832; C -0.687 -1.043 -2.731; H 0.110 2.825 0.415; H 1.773 2.231 0.226; H 1.345 3.855 -0.306; H 1.521 2.349 -2.262; H -0.123 2.937 -2.074; H -0.961 0.999 -3.320; H 0.683 0.409 -3.509; H -0.944 -1.445 -3.712; H -1.584 -1.100 -2.107; H 0.078 -1.697 -2.298"}}], "notes_on_the_results": {"doubts": ["ωB97M-V's reaction energy is 26 kJ/mol below CCSD(T)'s 159 (both electronic), so the main value is unsure."], "remarks": ["The dimer is bridged by 2 NEt2."]}, "run_times": ["search over shapes, conformers and spins, with the learned potential OrbMol-v2, 2 runs (17 to 34 atoms): 92 to 890 s each on 4 vCPUs (AMD EPYC).", "PBE0-D3(BJ) relaxations and vibrations, in the DFT code (34 atoms): 760 s on 16 vCPUs (AMD EPYC).", "single points in four functionals, with PBE0's charges and bond orders, in the DFT code (34 atoms): 236 s on 16 vCPUs (AMD EPYC).", "PBE0-D3(BJ) relaxations and vibrations, in the DFT code (17 atoms): 140 s on 8 vCPUs (AMD EPYC).", "single points in four functionals, with PBE0's charges and bond orders, in the DFT code (17 atoms): 86 s on 8 vCPUs (AMD EPYC).", "CCSD(T) in a triple-zeta basis, and MP2 in a quadruple-zeta one, in the DFT code (34 atoms): 86 s on one H200.", "CCSD(T) in a triple-zeta basis, and MP2 in a quadruple-zeta one, in the DFT code (17 atoms): 296 s on 16 vCPUs (AMD EPYC)."]}